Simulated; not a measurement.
{"step": "Al(N(CH3)2)2(Cp)* → Al(N(CH3)2)(Cp)* + N(CH3)2*", "abbreviations": {"Cp": "cyclopentadienyl, C5H5"}, "face": "γ-TiAl(110)", "about": "Part of a network of reactions for the thermal atomic layer deposition of TiAl on itself. The slab was cut from the crystal at rev-vdW-DF2's lattice (a = 2.808, c = 4.064 Å), and is 8.4 Å thick, with its lowest 57% of atoms held and Al outermost. Its indices are those of the usual four-atom cell, whose a is √2 times that one. In rev-vdW-DF2 it had the lowest surface energy, by only 1 to 3%, of 8 endings of 5 low-index faces that aren't polar, each in its smallest cell, at chemical potentials midway between those of the film's equilibria with its two neighbouring solids. In rev-vdW-DF2's tests of this slab with Cl, CO and an adatom, a finer k-mesh than the energies' moved an energy of adsorption by up to 0.02 eV (1.3%), a wider cell (where the site was the same) by 0.02 eV (1.4%), and more held layers by 0.09 eV (6.0%), where the percentages are of those energies' mean size. The film is taken to be this form of the crystal, though it may grow in another, or be amorphous. The clean slab has no moment in rev-vdW-DF2, but r²SCAN+rVV10 has a magnetic state that is 5 meV an atom lower, which isn't used.", "method": "Plane-wave PAW DFT in our DFT code. rev-vdW-DF2 made the structures and vibrations, from starts that learned potentials proposed, and r²SCAN+rVV10, optB88-vdW and RPBE are single points on those structures. optB88-vdW is close kin to rev-vdW-DF2, so their agreement shows little, and RPBE has no dispersion, so it binds large fragments too weakly. A star marks what is adsorbed. Each fragment is alone in its cell on a clean face, where a film that grows is crowded and rough. Energies are electronic, with no zero-point energy unless they say so. The slab is Al64Ti48, with its lowest 64 atoms held, in a cell of 1.83 nm² by 27.5 Å, with a dipole correction. Its k-mesh is 2×2 shifted for structures and 2×2 shifted for energies, which are extrapolated from a Gaussian smearing of 0.2 eV. Each energy had a search for lower electronic states. rev-vdW-DF2's also tested for a magnet, and the other methods have spin only where it found one. Wavenumbers are with the slab held still, so by the reduced mass the stretch of a bond to one of its atoms is too low, by up to about half where that atom is much the lighter. Reactants and products are each at their lowest found, and apart, from runs that aren't among those timed here. Free molecules and solids were relaxed in rev-vdW-DF2 too, in cells and meshes of their own, and each method has one cutoff for them and the slab. Atoms count as bonded within 1.22 times the sum of their covalent radii plus 0.1 Å, and hollows of different stacking aren't told apart.", "search": "The learned potential PET-MAD began 18 scans and 40 guesses with the bonds half made, and refined the lowest, which it also tried at 24 other places. Another learned potential climbed from 32 copies of the lowest tops. DFT tried 2 of the lowest paths, and a lower one may exist. Moves between sites and conformers are taken to be faster than the step. One calculator jumped between all these structures, which is the likely cause of any warning on its trajectory's energy.", "known_errors": ["Against 15 barriers of small molecules on Ru, Rh, Ir and NiAl, derived from measurements (three are those of functionals that match molecular beams, one of them RPBE), the mean absolute error was 0.41 eV (46% of the mean size) in rev-vdW-DF2, 0.50 (55%) in r²SCAN+rVV10, 0.35 (39%) in optB88-vdW and 0.16 (18%) in RPBE. On average rev-vdW-DF2 put the 7 from the gas 0.56 eV (77%) too low, the 5 splittings on the surface 0.29 eV (31%) too low and the 3 recombinations 0.28 eV (22%) too high. In rev-vdW-DF2, 29 differences between them of over 0.2 eV (0.87 on average) were 58% off, and 86% had the right sign. So rev-vdW-DF2 missed our pass mark (0.2 eV and 25%, with differences under 50% off and 85% right in sign). RPBE met it. Trends between faces are barely tested. No measured case had a halogen, a precursor or a large ligand, or was on Mo or a silicide.", "In all 26 whole reactions that were checked against tabulated enthalpies (of metal halides, carbonyls and RuO₄), all four methods put the way from the gaseous precursor to the film too far uphill, by a mean 1.6 to 1.9 eV a molecule (47% to 57% of the mean size). Their spread doesn't show this error, and how it's shared among the steps is unknown.", "A random 162 steps were searched again on PET-MAD alone, about three times as hard and from another seed. In rev-vdW-DF2 its top was over 0.1 eV lower (about 14% of a typical barrier) in 24, and that much higher in 11. Only 10 of the lower ones were converged saddles that lead to the products, and those were at most 0.5 eV lower.", "As a test of the program alone, VASP made r²SCAN+rVV10 single points on the same structures for 1099 steps of smaller fragments without spin. Its barriers differed from our DFT code's by a mean 0.004 eV (0.6% of their mean size), and by at most 0.03."], "outcome": "The top is a saddle that was converged on DFT's forces, with a negative curvature along its mode. DFT relaxations from its two sides gave the structures before and after it. Those could stop at 0.05 eV/Å, so either may be a shelf and no true minimum.", "top_above_the_reactants_eV": {"rev-vdW-DF2": 0.39, "r²SCAN+rVV10": 0.45, "optB88-vdW": 0.4, "RPBE": 0.32, "range": "0.13 eV, 33% of their mean size (0.06 eV without RPBE)"}, "top_above_the_free_molecule_eV": {"rev-vdW-DF2": -2.25, "r²SCAN+rVV10": -2.33, "optB88-vdW": -2.27, "RPBE": -0.44, "range": "1.89 eV, 104% of their mean size (0.08 eV without RPBE)", "signs": "agree"}, "reaction_energy_eV": {"rev-vdW-DF2": -0.34, "r²SCAN+rVV10": -0.32, "optB88-vdW": -0.29, "RPBE": -0.53, "range": "0.24 eV, 65% of their mean size (0.05 eV without RPBE)", "signs": "agree"}, "rates": {"about": "By transition-state theory, at kT/h over the highest in free energy of the top and the two sides, with no tunnelling, diffusion or count of equivalent paths. Where two fragments meet, a constant is per site, and is to be multiplied by both coverages. The adsorbate's atoms vibrate harmonically on a rigid slab, with imaginary modes and those under 50 cm⁻¹ raised to that, which understates the entropy of what is loosely bound.", "°C": [200, 300, 400], "forward": {"rev-vdW-DF2_zero_point_change_to_the_top_eV": -0.05, "rev-vdW-DF2_prefactor_over_the_top_at_300_°C_per_s": "1.1e+13", "log10_rate_constant_per_s": {"rev-vdW-DF2": [9.4, 10.1, 10.6], "r²SCAN+rVV10": [8.8, 9.5, 10.1], "optB88-vdW": [9.2, 9.9, 10.4], "RPBE": [10.1, 10.7, 11.1], "range": [1.3, 1.2, 1.0], "range_without_RPBE": [0.6, 0.6, 0.5]}}, "backward": {"rev-vdW-DF2_zero_point_change_to_the_top_eV": -0.01, "rev-vdW-DF2_prefactor_over_the_top_at_300_°C_per_s": "1.6e+12", "log10_rate_constant_per_s": {"rev-vdW-DF2": [4.5, 5.8, 6.8], "r²SCAN+rVV10": [4.1, 5.5, 6.5], "optB88-vdW": [4.8, 6.1, 7.0], "RPBE": [3.2, 4.7, 5.8], "range": [1.6, 1.4, 1.2], "range_without_RPBE": [0.7, 0.6, 0.5]}}, "from_the_gas": {"about": "Of an ideal gas that is trapped at every collision, and then either leaves or takes this step, on 15 sites a nm².", "collisions_per_site_and_s_at_10_Pa": [6000.0, 5500.0, 5000.0], "log10_chance_per_collision": {"rev-vdW-DF2": [0.0, 0.0, 0.0], "r²SCAN+rVV10": [0.0, 0.0, 0.0], "optB88-vdW": [0.0, 0.0, 0.0], "RPBE": [-3.6, -4.3, -4.7], "range": [3.6, 4.3, 4.7], "range_without_RPBE": [0.0, 0.0, 0.0]}}}, "in_rev-vdW-DF2": {"apart": {"Al(N(CH3)2)2(Cp)*": "Al to 2 Al and 1 Ti; N to 1 Al (×2)", "Al(N(CH3)2)(Cp)*": "Al to 4 Al and 1 Ti; N to 1 Al", "N(CH3)2*": "N to 2 Al"}, "along_the_path": {"before": {"eV_against_the_top_on_the_structures_mesh": -0.38, "parting_Al1–N15_Å": 2.01, "bonded": "Al to 2 Al and 1 Ti; N to 1 Al (×2)"}, "top": {"eV_against_the_top_on_the_structures_mesh": 0.0, "parting_Al1–N15_Å": 3.03, "bonded": "Al to 4 Al and 1 Ti; N to 1 Al (×2)"}, "after": {"eV_against_the_top_on_the_structures_mesh": -0.61, "parting_Al1–N15_Å": 3.87, "bonded": "Al to 4 Al and 1 Ti; N to 1 Al; N to 2 Al"}}, "at_the_top": {"bonds_to_the_slab_Å": {"Al1–Ti(s)": [2.64], "Al1–Al(s)": [2.68, 2.83, 2.92, 3.14], "N6–Al(s)": [2.03], "N15–Al(s)": [1.9]}, "own_bonds_Å": {"Al1–N6": 1.99, "C2–N6": 1.47, "N6–C7": 1.48, "C11–N15": 1.46, "N15–C16": 1.45, "C20–C22": 1.43, "C22–C24": 1.39, "Al1–C26": 2.13, "C24–C26": 1.46, "C20–C28": 1.39, "C26–C28": 1.45}, "bader_charge_e": -1.47, "bader_charges_e": {"Al1": 0.97, "C2": 0.29, "N6": -1.5, "C7": 0.31, "C11": 0.33, "N15": -1.35, "C16": 0.32, "C20": -0.12, "C22": -0.11, "C24": -0.12, "C26": -0.47, "C28": -0.11}, "work_function_eV": {"clean": 4.27, "with_it": 3.81}, "d_band_centre_of_the_bonded_atoms_when_clean_eV": 1.13, "largest_move_of_a_slab_atom_Å": 0.27, "wavenumbers_cm-1": "77i 56 75 79 89 104 112 143 148 156 168 179 189 196 219 225 245 263 273 299 338 348 356 380 430 486 501 578 605 731 740 757 819 821 856 878 896 928 976 987 1023 1039 1047 1065 1068 1073 1100 1107 1110 1130 1132 1205 1216 1235 1307 1376 1381 1383 1400 1405 1409 1413 1419 1428 1435 1436 1441 1452 1457 1461 2800 2839 2857 2858 2883 2890 2916 2937 2972 2986 2994 3044 3087 3120 3130 3149 3152", "structure_Å": "Al1 0.00 0.00 1.47; C2 2.56 -0.79 2.66; H3 2.26 -0.98 3.71; H4 2.35 -1.69 2.05; H5 3.65 -0.62 2.64; N6 1.85 0.38 2.12; C7 2.14 1.52 3.01; H8 1.65 1.41 4.00; H9 3.23 1.60 3.17; H10 1.80 2.46 2.56; C11 -0.05 3.99 2.81; H12 -0.70 4.89 2.82; H13 0.15 3.71 3.86; H14 0.91 4.28 2.34; N15 -0.67 2.90 2.07; C16 -1.96 2.59 2.67; H17 -2.61 3.50 2.74; H18 -2.50 1.85 2.08; H19 -1.85 2.22 3.71; C20 -2.71 -2.06 2.61; H21 -3.70 -2.42 2.35; C22 -1.52 -2.85 2.69; H23 -1.46 -3.92 2.50; C24 -0.48 -2.04 3.12; H25 0.53 -2.38 3.35; C26 -0.97 -0.68 3.24; H27 -0.54 0.05 3.95; C28 -2.39 -0.75 2.97; H29 -3.09 0.07 3.07; Ti(s) -0.29 0.02 -1.15; Al(s) -0.39 -2.53 0.06; Al(s) -2.67 -0.86 0.06; Al(s) -0.27 2.54 0.25; Al(s) 2.18 0.84 0.17"}}, "notes": ["Whatever has over nine atoms other than H is in a wider cell than the rest. Each energy is taken against its own cell's clean slab.", "No barrier was sought between the gas and its adsorbed state."], "run_times": ["a search for a fragment's poses with the learned potential PET-MAD (141 atoms): 2,193 s on 16 vCPUs (Intel Xeon).", "a search for a step's saddles with the learned potential PET-MAD (141 atoms): 2,169 s on 16 vCPUs (Intel Xeon).", "rev-vdW-DF2 search for a saddle and its ends in our DFT code, with the learned potential PET-MAD choosing the steps, 2 runs (141 atoms): 893 to 1,635 s each on 16 vCPUs (Intel Xeon).", "rev-vdW-DF2 relaxation of a slab in our DFT code (112 atoms): 58 s on 16 vCPUs (AMD EPYC).", "rev-vdW-DF2 single point on a slab in our DFT code, with a search for lower electronic states, 3 runs (112 to 141 atoms): 32 to 786 s each on 16 vCPUs (AMD EPYC, Intel Xeon).", "r²SCAN+rVV10 single point on a slab in our DFT code, with a search for lower electronic states, 2 runs (112 to 141 atoms): 96 to 238 s each on 16 vCPUs (AMD EPYC, Intel Xeon).", "optB88-vdW single point on a slab in our DFT code, with a search for lower electronic states, 2 runs (112 to 141 atoms): 53 to 254 s each on 16 vCPUs (AMD EPYC, Intel Xeon).", "RPBE single point on a slab in our DFT code, with a search for lower electronic states, 2 runs (112 to 141 atoms): 35 to 43 s each on 16 vCPUs (AMD EPYC).", "searches for saddles and their ends with a learned potential, and not DFT (141 atoms): 49 s on one shared H100.", "rev-vdW-DF2 force constants of an adsorbate by finite differences in our DFT code, 5 runs (141 atoms): 955 to 2,470 s each on 16 vCPUs (AMD EPYC, Intel Xeon)."]}